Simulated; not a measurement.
{"formula": "Zr2TiPt4Sb4", "space_group": "I-42m", "property": "large polarons", "method": {"name": "r²SCAN, by Fröhlich's model and Feynman's solution of it, from the band masses, the Born charges and the vibrations at Γ", "program": "dft", "known_error": "In our tests on six simple semiconductors and halides, the electrons' coupling lay within 20% of the value that follows from measurements in five (listed by Devreese, arXiv:cond-mat/0004497) and was half of it in CuCl (whose measured phonon we took from memory), and holes, edges of d or f bands and compounds of Pb, Bi or Po weren't tested."}, "notes": ["Spin–orbit coupling is left out. Where an edge is made of the levels of Pt or Sb, other than s levels, it can change that carrier's mass severalfold, and the other values change with the mass.", "Masses are in electron masses, at the polar phonons' energy from each band edge, and α is the Fröhlich coupling. The model leaves out short-range forces, which can trap a carrier whatever its α.", "Here k is in the reciprocal vectors of the cell that is given."], "caution": "Some of these results are doubtful; see the notes after them.", "values": {"electron_frohlich_coupling": 0.131, "electron_polaron_binding_meV": 3.3, "electron_polaron_mass_m_e": 0.35, "hole_frohlich_coupling": 0.169, "hole_polaron_binding_meV": 4.2, "hole_polaron_mass_m_e": 0.5, "mean_longitudinal_polar_phonon_meV": 25}, "structure": {"cell": {"a": 6.315, "c": 12.45}, "sites": [["Zr", "4d", 0, 0.5, 0.25], ["Ti", "2a", 0, 0, 0], ["Pt", "8i", 0.2294, 0.2294, 0.127], ["Sb", "4c", 0, 0.5, 0], ["Sb", "4e", 0, 0, 0.2682]], "relaxed_in": "r²SCAN", "starting_structure": "a calculated one from the Open Quantum Materials Database"}, "ground_state": {"method": "r²SCAN", "program": "dft", "energy_above_hull_meV_per_atom": 4, "magnetic_order": "none"}, "notes_on_the_results": {"notes": ["ε∞ is 16.65 and ε₀ is 19.7, and 1/ε∞ − 1/ε₀, as a mean over directions, is 0.00923. The longitudinal polar modes that screen most lie between 22 and 32 meV.", "Electrons, at the zone-boundary point k = (0, 0, 1): the conductivity mass is 0.34, and α uses ⟨√m⟩² = 0.36. Summed over the polar modes, α is 0.13, and with a mean phonon of 25 meV the length √(ħ/2mω) is 20.5 Å. The polaron is bound by 3.3 meV, and its mass is 0.35. By direction and band, the masses run from about 0.26 to 0.81 or more, so one mass stands for them only roughly.", "Holes, at the zone-boundary point k = (0.5, 0.5, 0.5): the conductivity mass is 0.48, and α uses ⟨√m⟩² = 0.60. Summed over the polar modes, α is 0.17, and with a mean phonon of 25 meV the length √(ħ/2mω) is 16.0 Å. The polaron is bound by 4.2 meV, and its mass is 0.50. With the band's anisotropy, the coupling is taken to add to the polaron's mass as α = 0.23 would in a round band. By direction and band, the masses run from about 0.30 to 4.2 or more, so one mass stands for them only roughly.", "With so narrow a calculated gap, ε∞ and a light band's mass can be far off, and the polarons' values with them.", "The remaining notes are on the crystal's structure and ground state.", "Without spin–orbit coupling, a narrow gap in r²SCAN of a compound of Sb, Te, Hg or Tl can be too wide as well as too narrow."]}, "run_times": {"this_property": ["r²SCAN DFPT Γ-point phonons, permittivity and Born charges with their ground state (11 atoms, 5×5×5 k-mesh, further k-points of its own for the field's response): 70 s on 16 vCPUs (AMD EPYC).", "r²SCAN single point with band energies, 2 runs (11 atoms, 36 k-points, bands at 49 k-points): 28 to 29 s each on 4 vCPUs (AMD EPYC).", "Together these used 22 vCPU-minutes."]}}